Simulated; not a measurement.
{"formula": "VMoO5", "space_group": "P4/n", "property": "refractive index and optical absorption", "method": {"name": "r²SCAN+U+rVV10 by independent particles, moved to HSE06's gap, without excitons, local fields, phonons or spin–orbit coupling", "program": "dft", "known_error": "We have no test on magnets, and in our tests on 54 other crystals with direct gaps over 1.2 eV, it missed the refractive index measured below the gap by 3% on average."}, "notes": ["In a magnet one shift for all transitions is crude, and those within an ion's own shell, which colour many such crystals, are missing.", "The onsets share the error of HSE06's gap. In our tests on seven magnetic oxides of Ti or V, HSE06's gap was 0.9 to 2.2 eV wider than the measured one.", "The remaining notes are on the crystal's structure and ground state.", "r²SCAN+U+rVV10 can choose the wrong magnetic order, or give one to a crystal that really has none.", "A U can give moments to a compound with one d electron that really has none, as it does the metal SrVO₃, and VO₂, whose ions really pair."], "structure": {"origin_choice": 2, "cell": {"a": 6.553, "c": 4.127}, "sites": [["V", "2c", 0.25, 0.25, 0.3434], ["Mo", "2a", 0.25, 0.75, 0], ["O", "2c", 0.25, 0.25, 0.7326], ["O", "8g", 0.0367, 0.6911, 0.7563]], "relaxed_in": "r²SCAN+U+rVV10 (U = 1 eV on V and 2.7 eV on Mo)", "starting_structure": "a measured one from the Crystallography Open Database"}, "values": {"refractive_index_at_long_wavelengths": 2.2, "electronic_permittivity": 4.86, "refractive_index_at_589_nm": 2.29, "refractive_index_at_589_nm_by_polarisation": {"across c": 2.27, "along c": 2.33}, "birefringence_at_long_wavelengths": 0.075, "birefringence_at_589_nm": 0.061, "abbe_number": 17, "onset_of_direct_absorption_at_1_per_μm_eV": 3.24, "onset_above_band_gap_eV": 0.1, "onset_of_direct_absorption_at_10_per_μm_eV": 3.64, "direct_absorption_at_589_nm_per_μm": 0, "efficiency_of_an_ideal_solar_cell_0.5_μm_thick_by_direct_absorption_percent": 2.5}, "ground_state": {"method": "r²SCAN+U+rVV10", "program": "dft", "energy_above_hull_meV_per_atom": 5, "magnetic_order": "antiferromagnetic"}, "notes_on_the_results": {"notes": ["Every transition is moved up by 1.35 eV, which makes the least direct gap 3.17 eV, as in HSE06. The band gap in HSE06 is 3.15 eV, and without phonons nothing is absorbed between the two.", "The transition across r²SCAN+U+rVV10's least direct gap, at M, is weak: its Kane energy 2|p|²/m is 0.06 eV, as a mean over polarisations (0.10 across c and 0.00 along c). That is summed over the 2 transitions within about 0.03 eV of the lowest. The first transition at that point whose mean Kane energy is 1 eV or more lies 2.15 eV higher.", "Some polarisation reaches 1 per μm at 3.21 eV, and at 3.48 eV all of them do, a spread of 0.27 eV. By axis, it is first reached at 3.21 eV across c and 3.48 eV along c.", "Up to 10 eV, the mean ε₂, smoothed, has peaks of 3.1 at 4.0 eV and 8.5 at 6.6 eV.", "Sunlight (AM1.5G) offers 1.2 mA/cm² above the band gap of 3.15 eV, of which a film 500 nm thick on a mirror, with no reflection at its front, absorbs 1.0. With only the radiative loss of a perfect absorber with that gap, a film's efficiency would be 2.5%.", "The remaining notes are on the crystal's structure and ground state.", "An estimate puts this formula's other structure higher. It rests on a stored DFT result in the DFT code's r²SCAN+U, shifted by a fit to the scale of the DFT code's r²SCAN+U+rVV10. Only the shift depends on a structure that a learned potential relaxed."]}, "run_times": {"this_property": ["HSE06 single point with band energies, 2 runs (14 atoms, 54 k-points, spin-polarised): 59 s (bands at 2 k-points) and 89 s (bands at 1 k-point) on 16 vCPUs (AMD EPYC).", "r²SCAN+U+rVV10 single point with independent-particle optics, 2 runs (14 atoms, 192 k-points, spin-polarised): 28 s (1 k-point for the optics, 40 empty bands) and 3.7 min (60 empty bands) on 16 vCPUs (Intel Xeon).", "Together these used 1.8 vCPU-hours."]}}